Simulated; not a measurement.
{"molecule": "RuHF2", "what": "How difluorohydridoruthenium ionises, takes up an electron and breaks into ions, in the gas", "formula": "HF2Ru", "about": "Each species is calculated as one molecule in vacuum, in its lowest form found. Molecules are chosen to fill series, and some have never been made.", "series": ["The ions of MHF2, in the gas", "The ions of RuF2X, in the gas", "The ions of RuHₙF2, in the gas", "The ions of RuH₃₋ₙFₙ, in the gas", "The ions of RuHFₙ, in the gas", "Ions by the loss of H from MHF2, in the gas", "Ions by the loss of X from RuF2X, in the gas", "Ions by the loss of H from RuH₃₋ₙFₙ, in the gas", "Ions by the loss of H from RuHFₙ, in the gas", "Ions by the loss of F from MHF2, in the gas", "Ions by the loss of F from RuF2X, in the gas", "Ions by the loss of F from RuHₙF2, in the gas", "Ions by the loss of F from RuH₃₋ₙFₙ, in the gas", "Ions by the loss of F from RuHFₙ, in the gas"], "method": {"program": "PySCF 2.15.1, with density fitting. Our own code converges most of its orbitals, by direct minimisation, moves the atoms, and does some of its sums in a faster order.", "structures": "Relaxed in ωB97X-D3(BJ) and def2-TZVP (def2-SVP on C and H past 12 atoms), with core potentials beyond Kr, and with diffuse s and p functions for an anion. Differences of its forces gave the harmonic vibrations. Hirshfeld's charges and spins rest on spherical, spin-restricted Hartree–Fock atoms in their ground configurations, with fractional fillings.", "search": "A neutral's shapes, conformers and spins were searched with the learned potential OrbMol-v2, and then with DFT. Each ion was relaxed in its likely spins, first in def2-SVP, from the neutral's structure, from forms that the potential proposed and, with up to 8 atoms, from stretched and bent ones. It's the lowest form that any start reached, even if its bonds changed. Other isomers weren't searched for, and may lie lower.", "energies": "Differences of single points on those structures, with all electrons and scalar relativity (X2C), in x2c-TZVPPall with diffuse s, p and d functions (on H, x2c-TZVPall with a diffuse s). Each electronic state is the lowest found in ωB97X-D3(BJ), and the other methods start from it. Open shells are unrestricted, and so is a singlet where that was found to lower it. The main method is ωB97M-V, whose VV10 term is added after convergence, and B2GP-PLYP is a double hybrid. Each species has the spin that is lowest in ωB97M-V, unless all three other functionals put another lower. PBE0, and r²SCAN more so, tend to spread a hole or an extra electron too widely, which makes such ions too stable. An anion counts only if it holds its electron, in ωB97M-V and at its own structure, since the energy of one that doesn't depends on the basis.", "CCSD(T)": "On BHandHLYP's determinant of the same state, in x2c-QZVPPall with diffuse s to f functions (on H, x2c-TZVPPall with diffuse s and p). The empty orbitals are cut to the natural ones with fillings over about 10⁻⁴, and MP2 adds the rest. The valence is correlated, with the outer core of groups 1 to 12 and the filled d shell of groups 13 and 14. It isn't extrapolated to a complete basis.", "shared_terms": "Every method's value includes the same spin–orbit shift, from two-component X2C with Boettger's screening, in a split-valence basis, with 30% exact and 70% non-collinear Slater exchange, whose spin part is scaled where a transition metal's spin would otherwise change. In tests that scaling itself lowered a state by up to 0.14 eV (2% of an ionisation energy), and which states had it isn't recorded. The shift can also miss much of a degenerate level's lowering, which matters most in small radicals of heavy metals. Adiabatic values and thresholds are for 0 K, with the same unscaled zero-point energies. Vertical ones have none. An affinity is positive where the anion lies below the neutral.", "neutrals_whose_search_was_refined_in_PBE0-D3(BJ)_in_dft": ["RuHF2", "RuF2"]}, "checks_against_measurements": ["On 24 measured vertical ionisation energies of transition metals' compounds (d⁰ and d¹⁰ halides and oxides, metallocenes and two carbonyls), ωB97M-V is off by a mean of 0.22 eV (2.3%), which passes the limit of 5% that was set beforehand, as do its trends. It had no case like this one, so this counts as unchecked.", "On 23 measured adiabatic ionisation energies of transition metals' compounds (small oxides, carbonyls, Cp compounds and three monofluorides), ωB97M-V is off by a mean of 0.22 eV (2.9%), which passes the limit of 5% that was set beforehand, as do its trends. It had no case like this one, so this counts as unchecked.", "On 36 measured adiabatic electron affinities of transition metals' compounds (mostly oxides and carbonyls, with only two halides), ωB97M-V is off by a mean of 0.20 eV (9.8%), which passes the limit of 12% that was set beforehand, as do its trends. It had no case like this one, so this counts as unchecked.", "On 14 measured vertical detachment energies (two thirds of them of metal halides' closed-shell anions), ωB97M-V is off by a mean of 0.13 eV (2.7%), but that is too few to judge. It gave no value for 1 more. Its mean signed error is -2.0%, and its largest is 0.22 eV. Its differences between related molecules are 17% off, and 5 of the 5 that are clearly not zero have the right sign. The other methods' mean errors are PBE0-D3(BJ) 11.1% on 14, r²SCAN-D4 15.0% on 14, B2GP-PLYP-D3(BJ) 5.4% on 14, CCSD(T) 1.2% on 14.", "On 16 measured thresholds of dissociative ionisation (of halomethanes, three hydrides and three carbonyls), ωB97M-V is off by a mean of 0.25 eV (2.1%), which passes the limit of 3% that was set beforehand, as do its trends. It had no case like this one, so this counts as unchecked.", "Vertical affinities and the other thresholds have no check of their own."], "check_of_the_search": "120 of these molecules, of up to 25 atoms, were drawn at random and calculated again from other starts, with twice the search. Of 63 main-group ones, 59 kept their ionisation energies and adiabatic affinity within 0.05 eV (about 0.5% of an ionisation energy), and in 1 a value changed by over 0.2 eV or only one search found the ion. Of 57 with a transition metal, 54 kept their ionisation energies and adiabatic affinity within 0.05 eV (about 0.5% of an ionisation energy), and in none a value changed by over 0.2 eV or only one search found the ion.", "check_in_a_second_code": "Psi4 1.11 repeated ωB97M-V's single points for 56 small molecules drawn at random, from its own first guess and with no search for the electronic state. Of 99 adiabatic ionisation energies and affinities, 88 agree within 0.02 eV (about 0.2% of an ionisation energy, or 1% of an affinity), and 9 differ by over 0.1 eV. In 8 of those Psi4's total energies are the higher, as they would be if it stopped in a higher state. The median difference is 0.3 meV. ", "doubts": ["Some of these results are doubtful; see the notes after them."], "ionisation": {"vertical_ionisation_energy": {"eV": {"ωB97M-V": 10.87, "PBE0-D3(BJ)": 10.67, "r²SCAN-D4": 10.42, "B2GP-PLYP-D3(BJ)": 10.73, "CCSD(T)": 10.71}, "agreement": "They agree on its sign, and span 0.45 eV (4% of ωB97M-V's).", "of_which_eV": {"spin–orbit": 0.0}}, "adiabatic_ionisation_energy": {"eV": {"ωB97M-V": 10.57, "PBE0-D3(BJ)": 10.54, "r²SCAN-D4": 10.33, "B2GP-PLYP-D3(BJ)": 10.57, "CCSD(T)": 10.65}, "agreement": "They agree on its sign, and span 0.32 eV (3% of ωB97M-V's).", "of_which_eV": {"zero-point": 0.03, "spin–orbit": -0.02}}, "the_ion's_relaxation_from_the_neutral's_structure_in_ωB97M-V_eV": -0.31, "the_orbital_that_is_emptied_in_ωB97M-V": {"percent_on": {"Ru 4d": 99}, "rms_radius_Å": 1.0, "without_that_electron_it_is_a": "quintet"}}, "attachment": {"vertical_electron_affinity": {"eV": {"ωB97M-V": 1.87, "PBE0-D3(BJ)": 1.75, "r²SCAN-D4": 1.72, "B2GP-PLYP-D3(BJ)": 1.87, "CCSD(T)": 1.89}, "agreement": "They agree on its sign, and span 0.17 eV (9% of ωB97M-V's).", "of_which_eV": {"spin–orbit": 0.0}}, "adiabatic_electron_affinity": {"eV": {"ωB97M-V": 2.02, "PBE0-D3(BJ)": 1.85, "r²SCAN-D4": 1.82, "B2GP-PLYP-D3(BJ)": 1.95, "CCSD(T)": 2.0}, "agreement": "They agree on its sign, and span 0.20 eV (10% of ωB97M-V's).", "of_which_eV": {"zero-point": 0.03, "spin–orbit": 0.01}}, "anion's_vertical_detachment_energy": {"eV": {"ωB97M-V": 2.15, "PBE0-D3(BJ)": 2.0, "r²SCAN-D4": 1.95, "B2GP-PLYP-D3(BJ)": 2.09, "CCSD(T)": 2.12}, "agreement": "They agree on its sign, and span 0.20 eV (9% of ωB97M-V's).", "of_which_eV": {"spin–orbit": 0.0}}, "the_ion's_relaxation_from_the_neutral's_structure_in_ωB97M-V_eV": -0.12, "the_extra_electron's_orbital_in_the_relaxed_anion_in_ωB97M-V": {"percent_on": {"Ru 4d": 74, "Ru 5s": 21}, "rms_radius_Å": 1.4, "without_that_electron_it_is_a": "quartet"}}, "breaking": {"a_threshold_is": "The least energy that an electron has to bring, for two parts at rest in their lowest forms. An ion can appear later than that, since no barrier or rate of breaking is calculated, and attachment happens only at the molecule's resonances, which aren't calculated either. A negative threshold means that the step gives out energy. To break a bond into neutrals or an ion pair, an electron usually has to excite the molecule first, which can take several eV more than the energy given. Only the breaks that are listed were calculated, and another, such as one within a ligand or the loss of H2 or HX, may need less.", "breaks": [{"parts": [{"species": "RuF2", "name": "ruthenium difluoride", "spins": {"RuF2": "quintet", "RuF2⁺": "quartet", "RuF2⁻": "quartet"}, "in_ωB97M-V_eV": {"adiabatic ionisation energy": 10.29, "adiabatic electron affinity": 2.02}}, {"species": "H", "name": "hydrogen atom", "spins": {"H": "doublet", "H⁺": "singlet", "H⁻": "singlet"}, "in_ωB97M-V_eV": {"adiabatic ionisation energy": 13.45, "adiabatic electron affinity": 0.76}}], "thresholds": [{"bond dissociation energy at 0 K": "RuHF2 → RuF2 + H", "eV": {"ωB97M-V": 2.31, "PBE0-D3(BJ)": 2.27, "r²SCAN-D4": 2.48, "B2GP-PLYP-D3(BJ)": 2.22, "CCSD(T)": 2.31}, "agreement": "They agree on its sign, and span 0.26 eV (11% of ωB97M-V's).", "of_which_eV": {"zero-point": -0.19, "spin–orbit": -0.03}}, {"dissociative ionisation": "e⁻ + RuHF2 → RuF2⁺ + H + 2 e⁻", "eV": {"ωB97M-V": 12.6, "PBE0-D3(BJ)": 12.58, "r²SCAN-D4": 12.69, "B2GP-PLYP-D3(BJ)": 12.62, "CCSD(T)": 12.8}, "agreement": "They agree on its sign, and span 0.22 eV (2% of ωB97M-V's).", "of_which_eV": {"zero-point": -0.17, "spin–orbit": -0.11}, "dissociation_energy_of_RuHF2⁺_into_these_in_ωB97M-V_eV": 2.03}, {"dissociative ionisation": "e⁻ + RuHF2 → RuF2 + H⁺ + 2 e⁻", "eV": {"ωB97M-V": 15.76, "PBE0-D3(BJ)": 15.91, "r²SCAN-D4": 16.08, "B2GP-PLYP-D3(BJ)": 15.8, "CCSD(T)": 15.91}, "agreement": "They agree on its sign, and span 0.32 eV (2% of ωB97M-V's).", "of_which_eV": {"zero-point": -0.19, "spin–orbit": -0.03}, "dissociation_energy_of_RuHF2⁺_into_these_in_ωB97M-V_eV": 5.19}, {"dissociative attachment": "e⁻ + RuHF2 → RuF2⁻ + H", "eV": {"ωB97M-V": 0.29, "PBE0-D3(BJ)": 0.45, "r²SCAN-D4": 0.6, "B2GP-PLYP-D3(BJ)": 0.22, "CCSD(T)": 0.3}, "agreement": "They agree on its sign, and span 0.38 eV (131% of ωB97M-V's).", "of_which_eV": {"zero-point": -0.2, "spin–orbit": -0.03}, "dissociation_energy_of_RuHF2⁻_into_these_in_ωB97M-V_eV": 2.32}, {"dissociative attachment": "e⁻ + RuHF2 → RuF2 + H⁻", "eV": {"ωB97M-V": 1.55, "PBE0-D3(BJ)": 1.69, "r²SCAN-D4": 1.8, "B2GP-PLYP-D3(BJ)": 1.71, "CCSD(T)": 1.59}, "agreement": "They agree on its sign, and span 0.25 eV (16% of ωB97M-V's).", "of_which_eV": {"zero-point": -0.19, "spin–orbit": -0.03}, "dissociation_energy_of_RuHF2⁻_into_these_in_ωB97M-V_eV": 3.57}, {"ion pair": "e⁻ + RuHF2 → RuF2⁺ + H⁻ + e⁻", "eV": {"ωB97M-V": 11.84, "PBE0-D3(BJ)": 12.0, "r²SCAN-D4": 12.01, "B2GP-PLYP-D3(BJ)": 12.11, "CCSD(T)": 12.08}, "agreement": "They agree on its sign, and span 0.27 eV (2% of ωB97M-V's).", "of_which_eV": {"zero-point": -0.17, "spin–orbit": -0.11}}]}, {"parts": [{"species": "RuHF", "name": "fluorohydridoruthenium", "spins": {"RuHF": "quintet", "RuHF⁺": "quartet", "RuHF⁻": "quartet"}, "in_ωB97M-V_eV": {"adiabatic ionisation energy": 8.9, "adiabatic electron affinity": 1.96}}, {"species": "F", "name": "fluorine atom", "spins": {"F": "doublet", "F⁺": "triplet", "F⁻": "singlet"}, "in_ωB97M-V_eV": {"adiabatic ionisation energy": 17.43, "adiabatic electron affinity": 3.34}}], "thresholds": [{"bond dissociation energy at 0 K": "RuHF2 → RuHF + F", "eV": {"ωB97M-V": 4.8, "PBE0-D3(BJ)": 4.75, "r²SCAN-D4": 5.06, "B2GP-PLYP-D3(BJ)": 4.78, "CCSD(T)": 4.79}, "agreement": "They agree on its sign, and span 0.31 eV (6% of ωB97M-V's).", "of_which_eV": {"zero-point": -0.11, "spin–orbit": -0.03}}, {"dissociative ionisation": "e⁻ + RuHF2 → RuHF⁺ + F + 2 e⁻", "eV": {"ωB97M-V": 13.69, "PBE0-D3(BJ)": 13.66, "r²SCAN-D4": 13.88, "B2GP-PLYP-D3(BJ)": 13.72, "CCSD(T)": 13.77}, "agreement": "They agree on its sign, and span 0.22 eV (2% of ωB97M-V's).", "of_which_eV": {"zero-point": -0.06, "spin–orbit": 0.0}, "dissociation_energy_of_RuHF2⁺_into_these_in_ωB97M-V_eV": 3.12}, {"dissociative ionisation": "e⁻ + RuHF2 → RuHF + F⁺ + 2 e⁻", "eV": {"ωB97M-V": 22.23, "PBE0-D3(BJ)": 22.19, "r²SCAN-D4": 22.58, "B2GP-PLYP-D3(BJ)": 22.15, "CCSD(T)": 22.11}, "agreement": "They agree on its sign, and span 0.47 eV (2% of ωB97M-V's).", "of_which_eV": {"zero-point": -0.11, "spin–orbit": -0.03}, "dissociation_energy_of_RuHF2⁺_into_these_in_ωB97M-V_eV": 11.65}, {"dissociative attachment": "e⁻ + RuHF2 → RuHF⁻ + F", "eV": {"ωB97M-V": 2.83, "PBE0-D3(BJ)": 3.0, "r²SCAN-D4": 3.28, "B2GP-PLYP-D3(BJ)": 2.85, "CCSD(T)": 2.88}, "agreement": "They agree on its sign, and span 0.45 eV (16% of ωB97M-V's).", "of_which_eV": {"zero-point": -0.11, "spin–orbit": -0.04}, "dissociation_energy_of_RuHF2⁻_into_these_in_ωB97M-V_eV": 4.86}, {"dissociative attachment": "e⁻ + RuHF2 → RuHF + F⁻", "eV": {"ωB97M-V": 1.46, "PBE0-D3(BJ)": 1.53, "r²SCAN-D4": 1.77, "B2GP-PLYP-D3(BJ)": 1.42, "CCSD(T)": 1.44}, "agreement": "They agree on its sign, and span 0.35 eV (24% of ωB97M-V's).", "of_which_eV": {"zero-point": -0.11, "spin–orbit": -0.03}, "dissociation_energy_of_RuHF2⁻_into_these_in_ωB97M-V_eV": 3.49}, {"ion pair": "e⁻ + RuHF2 → RuHF⁺ + F⁻ + e⁻", "eV": {"ωB97M-V": 10.36, "PBE0-D3(BJ)": 10.44, "r²SCAN-D4": 10.59, "B2GP-PLYP-D3(BJ)": 10.37, "CCSD(T)": 10.43}, "agreement": "They agree on its sign, and span 0.23 eV (2% of ωB97M-V's).", "of_which_eV": {"zero-point": -0.06, "spin–orbit": 0.0}}]}], "notes": ["In ωB97M-V the lowest dissociative ionisation here is e⁻ + RuHF2 → RuF2⁺ + H + 2 e⁻, at 12.60 eV. It's the lowest in the other methods too.", "In ωB97M-V the lowest dissociative attachment here is e⁻ + RuHF2 → RuF2⁻ + H, at 0.29 eV. It's the lowest in the other methods too."]}, "structures": [{"species": "RuHF2", "spin": "quartet", "⟨S²⟩_in_ωB97M-V": 3.76, "spins_relaxed": ["doublet", "quartet"], "in_ωB97X-D3(BJ)": {"parts": [{"part": "Ru", "count": 1, "Hirshfeld_charge_e": 0.65, "Hirshfeld_spin": 2.61}, {"part": "H", "count": 1, "distances_Å": {"Ru–H": 1.554}, "Hirshfeld_charge_e": -0.04, "Hirshfeld_spin": -0.01}, {"part": "F", "count": 2, "distances_Å": {"Ru–F": 1.854}, "Hirshfeld_charge_e": -0.3, "Hirshfeld_spin": 0.2}], "angles_degrees": {"F–Ru–F": [169], "F–Ru–H": [96]}, "zero_point_energy_eV": 0.281, "harmonic_wavenumbers_cm⁻¹": "176 178 623 646 702 2214", "atoms_Å": "Ru 0.000 0.000 0.000; H 0.314 0.936 -1.200; F 1.658 0.175 0.811; F -1.735 -0.393 -0.522"}}, {"species": "RuHF2⁺", "spin": "triplet", "⟨S²⟩_in_ωB97M-V": 2.01, "spins_relaxed": ["singlet", "triplet", "quintet"], "electronic_energies_of_other_low_spins_over_this_one_eV": {"quintet": {"ωB97M-V": 0.23, "PBE0-D3(BJ)": 0.06, "r²SCAN-D4": 0.04, "B2GP-PLYP-D3(BJ)": 0.1}, "singlet": {"ωB97M-V": 0.32, "PBE0-D3(BJ)": 0.33, "r²SCAN-D4": 0.35, "B2GP-PLYP-D3(BJ)": 0.35, "note": "This is a mixture of spins (⟨S²⟩ is 1.00 in ωB97M-V), so the pure singlet's gap may differ much. It's probably about twice as large."}}, "starts_relaxed": {"by the learned potential": 57, "by DFT": 23}, "in_ωB97X-D3(BJ)": {"parts": [{"part": "Ru", "count": 1, "Hirshfeld_charge_e": 1.08, "Hirshfeld_spin": 1.66}, {"part": "H", "count": 1, "distances_Å": {"Ru–H": 1.54}, "Hirshfeld_charge_e": 0.07, "Hirshfeld_spin": 0.0}, {"part": "F", "count": 2, "distances_Å": {"Ru–F": 1.75}, "Hirshfeld_charge_e": -0.08, "Hirshfeld_spin": 0.17}], "angles_degrees": {"F–Ru–F": [127], "F–Ru–H": [96]}, "zero_point_energy_eV": 0.314, "harmonic_wavenumbers_cm⁻¹": "154 368 678 791 814 2256", "atoms_Å": "Ru 0.000 0.000 0.000; H -0.182 1.526 -0.102; F 1.186 0.050 1.286; F -1.704 -0.369 0.152"}}, {"species": "RuHF2⁻", "spin": "triplet", "⟨S²⟩_in_ωB97M-V": 2.01, "spins_relaxed": ["singlet", "triplet", "quintet"], "electronic_energies_of_other_low_spins_over_this_one_eV": {"singlet": {"ωB97M-V": 0.34, "PBE0-D3(BJ)": 0.38, "r²SCAN-D4": 0.4, "B2GP-PLYP-D3(BJ)": 0.42, "note": "This is a mixture of spins (⟨S²⟩ is 0.92 in ωB97M-V), so the pure singlet's gap may differ much. It's probably about twice as large."}}, "starts_relaxed": {"by the learned potential": 57, "by DFT": 23}, "in_ωB97X-D3(BJ)": {"parts": [{"part": "Ru", "count": 1, "Hirshfeld_charge_e": 0.02, "Hirshfeld_spin": 1.79}, {"part": "H", "count": 1, "distances_Å": {"Ru–H": 1.578}, "Hirshfeld_charge_e": -0.15, "Hirshfeld_spin": -0.01}, {"part": "F", "count": 2, "distances_Å": {"Ru–F": 1.936}, "Hirshfeld_charge_e": -0.43, "Hirshfeld_spin": 0.11}], "angles_degrees": {"F–Ru–F": [165], "F–Ru–H": [95, 99]}, "zero_point_energy_eV": 0.247, "harmonic_wavenumbers_cm⁻¹": "168 214 448 524 584 2047", "atoms_Å": "Ru 0.000 0.000 0.000; H 0.435 0.469 -1.442; F 1.690 0.208 0.921; F -1.836 -0.362 -0.476"}}], "notes_on_the_results": {"doubts": ["The triplet of RuHF lies too close to its quintet to be sure of its spin."]}, "run_times": ["ωB97X-D3(BJ) relaxations of a neutral species, with its vibrations, and its single points in four functionals and with spin–orbit coupling, and its ions at that structure, its Hartree–Fock orbitals and its dipole in small fields, in PySCF, 5 runs (1 to 4 atoms): 6 to 410 s each on 4 vCPUs (AMD EPYC).", "CCSD(T) in a quadruple-zeta basis, in PySCF, 15 runs (3 to 4 atoms): 95 to 425 s each on 8 vCPUs (AMD EPYC, Intel Xeon).", "search over the ions' shapes, conformers and spins, with the learned potential OrbMol-v2, 3 runs (3 to 4 atoms): 19 to 39 s each on 4 vCPUs (AMD EPYC).", "ωB97X-D3(BJ) relaxations of a cation, with its vibrations, and its single points in four functionals and with spin–orbit coupling, in PySCF, 5 runs (1 to 4 atoms): 4 to 644 s each on 4 vCPUs (AMD EPYC).", "ωB97X-D3(BJ) relaxations of an anion, with its vibrations, and its single points in four functionals and with spin–orbit coupling, in PySCF, 5 runs (1 to 4 atoms): 4 to 669 s each on 4 vCPUs (AMD EPYC, Intel Xeon).", "CCSD(T) in a quadruple-zeta basis, in PySCF, 6 runs (1 atoms): 4 to 8 s each on 4 vCPUs (AMD EPYC).", "search over shapes, conformers and spins, with the learned potential OrbMol-v2 (3 atoms): 12 s on 4 vCPUs (AMD EPYC)."]}